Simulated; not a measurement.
{"formula": "Co2RuAl3", "space_group": "P4/mmm", "property": "relaxed structure and formation energy", "method": {"name": "r²SCAN", "program": "dft", "known_error": "On magnetic metals in our tests, it missed measured formation enthalpies by 0.08 eV per atom and volumes by 2% on average. Its competing phases and elements may have used any of our builds. Put on one zero, their energies agreed within 0.13 meV per atom in nine of ten, but about one magnetic run in fifty ended in another state."}, "notes": ["A learned potential took the relaxation's first steps, and DFT finished it. No distortion of lower symmetry was looked for, except any that an order of spins or orbitals brings, so the crystal may be unstable against one.", "The hull is built from a list of measured and predicted phases of these elements, in the same method. Most of those were relaxed by a learned potential and then loosely by DFT, which in a few left the potential's cell as it was.", "In our tests the cohesive energies of 22 transition metals missed by 0.4 eV per atom on average, and a compound carries its elements' errors in proportion.", "The states at the Fermi level are averaged over about 0.1 eV.", "A label such as Al1 counts that element's sites, in the structure's order.", "The formation energy is relative to ferromagnetic fcc Co (lower in r²SCAN than its usual form), hcp Ru and fcc Al.", "Our list of phases has no other structure of this formula, so none was compared.", "r²SCAN puts the magnetic metals Cr, Fe and Co too low in energy beside many of their compounds, so one that has been made can seem unstable, most of all where that element is among its competing phases. In our tests, the formation energies of CoSb, Co₂P, Zr₂Co, HfCo₂, FeGe, FeSi and Cr₃Si lay about 0.1 to 0.2 eV per atom above measured ones, but those of Pt's alloys with Cr or Fe (CrPt₃, FePt, FePt₃ and Fe₃Pt) lay about as far below."], "caution": "Some of these results are doubtful; see the notes after them.", "structure": {"cell": {"a": 2.901, "c": 8.615}, "sites": [["Co", "2g", 0, 0, 0.3399], ["Ru", "1a", 0, 0, 0], ["Al", "1d", 0.5, 0.5, 0.5], ["Al", "2h", 0.5, 0.5, 0.1745]], "relaxed_in": "r²SCAN", "before_relaxation": {"source": "a calculated one from the Alexandria database", "space_group": "P4/mmm", "cell": {"a": 2.922, "c": 8.676}, "sites": [["Co", "2g", 0, 0, 0.3402], ["Ru", "1a", 0, 0, 0], ["Al", "1d", 0.5, 0.5, 0.5], ["Al", "2h", 0.5, 0.5, 0.1729]]}}, "values": {"formation_energy_eV_per_atom": -0.587, "energy_above_hull_meV_per_atom": 20, "cohesive_energy_eV_per_atom": 5.01, "band_gap_eV": 0.0, "states_at_fermi_level_per_eV_per_atom": 0.29, "unenhanced_sommerfeld_coefficient_mJ_per_K2_per_mol_of_atoms": 0.68, "density_g_per_cm3": 6.87, "volume_Å3_per_atom": 12.08, "magnetic_order": "antiferromagnetic", "kind_of_order_is_decided_in_this_method": true, "net_moment_μB_per_formula_unit": 0.0, "dimensions_of_bonding": 3, "is_polar": false, "nearest_neighbours_Å": {"Co–Al": 2.47, "Ru–Al": 2.54}, "neighbours": {"Co": "8 Al (4 at 2.47 and 4 at 2.50 Å), 5 Co (1 at 2.76 and 4 at 2.90 Å) and 1 Ru at 2.93 Å", "Ru": "8 Al at 2.54 Å, 4 Ru at 2.90 Å and 2 Co at 2.93 Å", "Al1": "8 Co at 2.47 Å and 6 Al (2 at 2.80 and 4 at 2.90 Å)", "Al2": "4 Co at 2.50 Å, 4 Ru at 2.54 Å and 5 Al (1 at 2.80 and 4 at 2.90 Å)"}, "lowest_mixture_of_other_formulas": [{"formula": "Co5RuAl6", "space_group": "Cmmm", "share_of_atoms": 0.5, "formation_energy_eV_per_atom": -0.573, "structure_is_from": "Alexandria"}, {"formula": "CoRuAl2", "space_group": "Fm-3m", "share_of_atoms": 0.5, "formation_energy_eV_per_atom": -0.642, "structure_is_from": "the Materials Project"}], "energy_above_that_mixture_meV_per_atom": 20}, "notes_on_the_results": {"notes": ["The relaxed crystal is itself among the listed phases, one from Alexandria.", "DFT often gives a metal weak moments that the real one lacks, so this one's may not be real.", "In its magnetic order, a distortion strains the crystal by up to 0.8%, which is averaged out in the structure that is given.", "Its electrons could fill whole bands, but these overlap the next by at least 1.50 eV."]}, "run_times": {"relaxation_and_ground_state": ["The learned potential PET-OMat, first guess at the structure, which DFT may not use (6 atoms): 11 s on 4 vCPUs (Intel Xeon).", "r²SCAN single point, 20 runs: from 5 s (6 atoms, 432 k-points, light settings) to 23 s (12 atoms, 242 k-points, spin-polarised, light settings) on 4 vCPUs (AMD EPYC), summing to 4.7 min.", "r²SCAN single point (12 atoms, 576 k-points, spin-polarised): 10 s on 16 vCPUs (AMD EPYC).", "r²SCAN relaxation, 2 runs (6 atoms, 486 k-points, spin-polarised, 5 steps): 18 s each on 4 vCPUs (AMD EPYC).", "r²SCAN relaxation, 2 runs (12 atoms, spin-polarised): 16 s (320 k-points, 6 steps) and 21 s (576 k-points, 5 steps) on 16 vCPUs (AMD EPYC).", "r²SCAN single point with band energies (12 atoms, 576 k-points, bands at 254 k-points, spin-polarised): 29 s on 16 vCPUs (AMD EPYC).", "Together these used 42 vCPU-minutes."]}}